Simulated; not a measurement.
{"material": "amorphous Hf₀.₇Ge₀.₃O₂ on monolayer MoSe₂", "family": "amorphous insulators on monolayer channels", "design": {"channel": "MoSe2", "host": "Hf", "guest": "Ge", "share": 0.3, "nitrogen": 0}, "what": "one periodic stack of amorphous Hf₀.₇Ge₀.₃O₂ and monolayer MoSe₂, with two interfaces", "formula": "Hf28Mo12Ge12H8O84Se24", "method": "A stack is periodic, with one perfect trigonal prismatic sheet of 12 formula units between the two faces of a film of the insulator. The film was melted and quenched alone by the learned potential PET-MAD, with every mass set to 25 u, and four hydrogens on each face, which extra anions balance (two H₂O in an oxide). Restraints kept it within 21 Å, the anions apart, and each hydrogen on an anion near its face. That potential, with D3's dispersion, laid the sheet on the film and set the stack's height. Then r²SCAN+rVV10 relaxed its atoms for up to about eight steps at Γ, and r²SCAN at one other k-point lined up the sheet and the film's middle by the potentials at their atoms. The insulator's edges are medians over 6 cells of the glass alone, which PET-MAD quenched and r²SCAN relaxed. They are from PBE0 with 1/ε∞ of exact exchange, in one snapshot of PET-MAD's zero-point and 300 K vibrations. The sheet is cut from the 2H crystal, as r²SCAN+rVV10 relaxes that. Its edges are the free sheet's in HSE06, each moved as spin–orbit coupling moves r²SCAN's. The code is our DFT code, but for the crystal, the spin–orbit shifts and the glass's ε∞, which are VASP's.", "check_against_measurements": {"summary": "This method failed its check, against 20 barriers for holes by photoemission on MoS₂ and WS₂ of one or more layers. A change of insulator was 1.31 eV off (root mean square), where 0.5 was allowed and predicting no change gives 1.28. The values were 1.0 eV off, and the worst, one each of TiO₂ and ZnO, 2.5 eV. Three changes of channel on silica were 0.95 eV off, against 0.57. Six conduction edges by internal photoemission were from 0.4 eV too low to 1.4 eV too high. These figures are from before hydrogen was tethered to the anions in the melt. The channel's gap, which the barrier for electrons subtracts, is unchecked, as are the density, the permittivity and the bonds.", "properties": {}}, "caveats": ["The barriers rest on the dipoles of the film's faces, which the potential and the assumed amount of hydrogen set, and the standard errors leave that out. The potential feels no long-range field, and nothing keeps a film unpolarised. So a stack's barriers are for the film's middle, between faces whose own can differ by 2 eV. An insulator that is grown on a sheet may meet it quite differently, and its screening of the sheet's gap isn't included.", "A stack has a gap if r²SCAN gives it over 0.3 eV at its one k-point. The others are averaged in, and the mean is unsound if they are the majority.", "By our own rule, a cell is partly crystallised if its cations' strongest Bragg peak is over half a perfect crystal's. Glassy ones have 0.15 to 0.4 of it, and some lie between.", "The hybrid's gaps of these glasses can miss those of real films by about 2 eV either way. Silica's is 9.9 eV against a measured 8.9 (Afanas'ev and Stesmans, 2000).", "The quick quench leaves defects in some films, such as molecules of water, or silicon with under four anions."], "this_stack": {"electron_barrier_ev": 1.568, "hole_barrier_ev": 2.691, "r2scan_gap_at_one_k_point_ev": 2.004}, "mean_of_all_stacks": {"electron_barrier_ev": 1.415, "hole_barrier_ev": 2.844, "percent_with_a_gap": 100.0}, "partly_crystallised": false, "strongest_bragg_peak_of_the_cations": 0.35, "closest_pair_across_without_hydrogen": {"atoms": "Se–O", "angstrom": 3.13}, "hydrogens_on_no_anion": 0, "oxygens_with_two_or_more_hydrogens": 1, "quench_ps": 14.4, "structure_from_learned_potential": {"lattice_angstrom": [[11.46, 0.0, 0.0], [-5.73, 9.924, 0.0], [0.0, 0.0, 27.05]], "sites_fractional": [["Mo", 0.1684, 0.6643, 0.0554], ["Se", 0.8359, 0.3314, 0.9939], ["Se", 0.8348, 0.3315, 0.1166], ["Mo", 0.3343, 0.9964, 0.0548], ["Se", 0.0021, 0.6645, 0.9941], ["Se", 0.0013, 0.6642, 0.1165], ["Mo", 0.1682, 0.1638, 0.0552], ["Se", 0.8347, 0.831, 0.9944], ["Se", 0.8345, 0.83, 0.1167], ["Mo", 0.3345, 0.4974, 0.0551], ["Se", 0.9995, 0.1633, 0.9956], ["Se", 0.0017, 0.1643, 0.1167], ["Mo", 0.5017, 0.8311, 0.0555], ["Se", 0.1677, 0.4974, 0.9942], ["Se", 0.1687, 0.4982, 0.1165], ["Mo", 0.5017, 0.3321, 0.0543], ["Se", 0.1676, 0.9969, 0.9939], ["Se", 0.1685, 0.9975, 0.1163], ["Mo", 0.6682, 0.6642, 0.0552], ["Se", 0.3339, 0.3306, 0.9934], ["Se", 0.3352, 0.331, 0.116], ["Mo", 0.8333, 0.9964, 0.056], ["Se", 0.5014, 0.6642, 0.9942], ["Se", 0.5011, 0.6638, 0.1163], ["Mo", 0.6702, 0.1643, 0.0552], ["Se", 0.3351, 0.8299, 0.9944], ["Se", 0.3348, 0.8315, 0.1165], ["Mo", 0.8352, 0.4976, 0.0551], ["Se", 0.5031, 0.164, 0.994], ["Se", 0.5019, 0.1654, 0.1146], ["Mo", 0.0012, 0.8306, 0.0554], ["Se", 0.669, 0.4985, 0.9936], ["Se", 0.6676, 0.4971, 0.116], ["Mo", 0.0012, 0.3316, 0.0557], ["Se", 0.6683, 0.9969, 0.9941], ["Se", 0.6674, 0.9976, 0.117], ["Hf", 0.3863, 0.5093, 0.8152], ["O", 0.7839, 0.0011, 0.489], ["O", 0.4247, 0.5989, 0.7463], ["O", 0.408, 0.667, 0.8527], ["O", 0.362, 0.1365, 0.8898], ["Ge", 0.4055, 0.782, 0.3389], ["O", 0.785, 0.3006, 0.7405], ["O", 0.8944, 0.8371, 0.4388], ["O", 0.6821, 0.168, 0.5129], ["O", 0.0645, 0.1028, 0.7893], ["Hf", 0.2857, 0.4578, 0.3823], ["Hf", 0.1973, 0.4611, 0.5952], ["O", 0.5517, 0.3058, 0.7524], ["Ge", 0.3639, 0.9229, 0.5286], ["O", 0.8537, 0.8493, 0.7546], ["Hf", 0.2774, 0.6334, 0.7065], ["O", 0.0991, 0.9918, 0.5065], ["O", 0.3422, 0.5039, 0.5474], ["Hf", 0.026, 0.7894, 0.4869], ["Hf", 0.7286, 0.8063, 0.4848], ["O", 0.0807, 0.7795, 0.6131], ["O", 0.1087, 0.8512, 0.7165], ["Hf", 0.1059, 0.948, 0.6459], ["O", 0.9255, 0.3421, 0.4592], ["O", 0.8508, 0.1923, 0.5754], ["Ge", 0.7186, 0.3144, 0.3619], ["O", 0.3639, 0.618, 0.3338], ["O", 0.8856, 0.1854, 0.8205], ["O", 0.6636, 0.8179, 0.5534], ["O", 0.3617, 0.4391, 0.4421], ["O", 0.8643, 0.0356, 0.3873], ["Hf", 0.4337, 0.1983, 0.6138], ["O", 0.0693, 0.4656, 0.5492], ["O", 0.3171, 0.0491, 0.6695], ["O", 0.656, 0.2272, 0.4166], ["O", 0.0573, 0.7596, 0.2818], ["O", 0.0948, 0.5129, 0.7392], ["O", 0.4761, 0.0882, 0.2298], ["Hf", 0.9109, 0.7104, 0.723], ["Hf", 0.249, 0.102, 0.4583], ["O", 0.0397, 0.0688, 0.6851], ["O", 0.9174, 0.5529, 0.6822], ["Hf", 0.4311, 0.8416, 0.8312], ["O", 0.11, 0.2642, 0.6075], ["O", 0.2623, 0.6035, 0.432], ["Hf", 0.9175, 0.1433, 0.6409], ["Ge", 0.4359, 0.2701, 0.3624], ["Hf", 0.6605, 0.4838, 0.7944], ["O", 0.1392, 0.5755, 0.6391], ["O", 0.8384, 0.7166, 0.5238], ["Ge", 0.9674, 0.9647, 0.3919], ["Hf", 0.1756, 0.8662, 0.3536], ["Hf", 0.5156, 0.5351, 0.6664], ["O", 0.6122, 0.2501, 0.6493], ["O", 0.1877, 0.3836, 0.8134], ["O", 0.7313, 0.9853, 0.6258], ["O", 0.4504, 0.846, 0.5008], ["O", 0.6475, 0.5998, 0.61], ["Ge", 0.3969, 0.4328, 0.5035], ["O", 0.6811, 0.1897, 0.3167], ["Hf", 0.4978, 0.0594, 0.2967], ["Hf", 0.3279, 0.9345, 0.7221], ["O", 0.8356, 0.0764, 0.7238], ["Ge", 0.6168, 0.2366, 0.7114], ["O", 0.3717, 0.1002, 0.3384], ["Hf", 0.4772, 0.203, 0.8304], ["Hf", 0.8792, 0.3542, 0.5304], ["O", 0.1246, 0.6833, 0.3668], ["O", 0.3352, 0.8051, 0.6766], ["O", 0.5736, 0.5294, 0.5039], ["O", 0.6587, 0.3551, 0.8434], ["Hf", 0.5837, 0.245, 0.4807], ["O", 0.0886, 0.3592, 0.3919], ["O", 0.5591, 0.0671, 0.8284], ["O", 0.4389, 0.3671, 0.8219], ["Ge", 0.9415, 0.4206, 0.7106], ["O", 0.4304, 0.2443, 0.4272], ["O", 0.3401, 0.5417, 0.6551], ["Hf", 0.7138, 0.0977, 0.7819], ["Ge", 0.0109, 0.6089, 0.6215], ["O", 0.1935, 0.8132, 0.5231], ["O", 0.8566, 0.5966, 0.782], ["O", 0.8834, 0.4414, 0.3645], ["O", 0.3392, 0.3396, 0.3454], ["O", 0.5473, 0.3122, 0.5557], ["Ge", 0.0546, 0.2259, 0.8271], ["Hf", 0.7043, 0.5188, 0.5503], ["O", 0.9965, 0.6195, 0.4602], ["O", 0.8747, 0.5074, 0.5822], ["O", 0.8904, 0.7957, 0.6596], ["O", 0.4825, 0.9971, 0.5764], ["O", 0.9454, 0.3179, 0.6652], ["O", 0.662, 0.5787, 0.7216], ["O", 0.5604, 0.7312, 0.4448], ["O", 0.173, 0.914, 0.4254], ["Hf", 0.1052, 0.1335, 0.5528], ["Hf", 0.7514, 0.8163, 0.6191], ["Hf", 0.6407, 0.7475, 0.7531], ["O", 0.6104, 0.6273, 0.8119], ["Ge", 0.9518, 0.0253, 0.741], ["Ge", 0.417, 0.7483, 0.4472], ["O", 0.3285, 0.8629, 0.3081], ["O", 0.3224, 0.0512, 0.7838], ["O", 0.551, 0.0668, 0.7295], ["O", 0.5629, 0.9075, 0.3078], ["Hf", 0.6775, 0.0151, 0.5531], ["O", 0.7537, 0.421, 0.4988], ["O", 0.6035, 0.3702, 0.3435], ["O", 0.6248, 0.895, 0.7897], ["O", 0.0933, 0.1958, 0.887], ["O", 0.2296, 0.0876, 0.5936], ["O", 0.3208, 0.8658, 0.8796], ["O", 0.9542, 0.9914, 0.5968], ["O", 0.6205, 0.7547, 0.6779], ["O", 0.4287, 0.3456, 0.6473], ["O", 0.4315, 0.8568, 0.3973], ["O", 0.3951, 0.0673, 0.493], ["O", 0.0232, 0.9067, 0.3432], ["Hf", 0.961, 0.1925, 0.4382], ["O", 0.3005, 0.2541, 0.5135], ["O", 0.1073, 0.119, 0.4164], ["Hf", 0.0388, 0.5202, 0.4124], ["O", 0.0483, 0.2144, 0.5006], ["O", 0.3263, 0.7834, 0.7698], ["H", 0.9773, 0.7672, 0.2855], ["H", 0.6458, 0.937, 0.3262], ["H", 0.0303, 0.6668, 0.2892], ["H", 0.491, 0.1244, 0.1968], ["H", 0.3176, 0.9461, 0.8885], ["H", 0.015, 0.1297, 0.9047], ["H", 0.2373, 0.049, 0.7873], ["H", 0.2956, 0.1618, 0.8975]]}, "structure_after_r2scan": {"lattice_angstrom": [[11.46, 0.0, 0.0], [-5.73, 9.924, 0.0], [0.0, 0.0, 27.05]], "sites_fractional": [["Mo", 0.1258, 0.583, 0.0475], ["Se", 0.7931, 0.25, 0.9856], ["Se", 0.7925, 0.2504, 0.1089], ["Mo", 0.2919, 0.9152, 0.0469], ["Se", 0.9593, 0.5833, 0.9858], ["Se", 0.9585, 0.583, 0.1085], ["Mo", 0.1263, 0.0827, 0.0477], ["Se", 0.7919, 0.7493, 0.9859], ["Se", 0.7923, 0.7486, 0.1089], ["Mo", 0.2918, 0.4166, 0.0478], ["Se", 0.957, 0.0811, 0.9875], ["Se", 0.9588, 0.0826, 0.1089], ["Mo", 0.4586, 0.7497, 0.0474], ["Se", 0.1257, 0.4167, 0.986], ["Se", 0.1254, 0.4167, 0.1092], ["Mo", 0.4594, 0.2507, 0.0472], ["Se", 0.1262, 0.9169, 0.9855], ["Se", 0.1263, 0.9159, 0.1087], ["Mo", 0.6257, 0.5825, 0.0473], ["Se", 0.2922, 0.251, 0.9867], ["Se", 0.2928, 0.2499, 0.109], ["Mo", 0.7906, 0.9145, 0.0479], ["Se", 0.4585, 0.5825, 0.986], ["Se", 0.4594, 0.5834, 0.1088], ["Mo", 0.6274, 0.0831, 0.0474], ["Se", 0.2918, 0.7482, 0.9857], ["Se", 0.2922, 0.7497, 0.1088], ["Mo", 0.7919, 0.4162, 0.047], ["Se", 0.4608, 0.0834, 0.9862], ["Se", 0.4592, 0.0829, 0.1075], ["Mo", 0.9593, 0.7502, 0.0472], ["Se", 0.6254, 0.4163, 0.9853], ["Se", 0.6258, 0.4162, 0.1087], ["Mo", 0.9591, 0.2505, 0.0477], ["Se", 0.6254, 0.9157, 0.9857], ["Se", 0.625, 0.9159, 0.1091], ["Hf", 0.3953, 0.5276, 0.8188], ["O", 0.7834, 0.9902, 0.4933], ["O", 0.431, 0.6164, 0.7502], ["O", 0.4205, 0.689, 0.8549], ["O", 0.3586, 0.1492, 0.8876], ["Ge", 0.4456, 0.8562, 0.3548], ["O", 0.7916, 0.3161, 0.7404], ["O", 0.9, 0.8569, 0.4414], ["O", 0.686, 0.1732, 0.5146], ["O", 0.0722, 0.1236, 0.7886], ["Hf", 0.3319, 0.5268, 0.3907], ["Hf", 0.2086, 0.4755, 0.5994], ["O", 0.5596, 0.3205, 0.7545], ["Ge", 0.366, 0.9529, 0.5338], ["O", 0.8601, 0.8654, 0.7558], ["Hf", 0.2857, 0.6494, 0.7098], ["O", 0.1143, 0.0145, 0.5056], ["O", 0.3619, 0.5196, 0.5555], ["Hf", 0.0341, 0.8119, 0.489], ["Hf", 0.7253, 0.7943, 0.4896], ["O", 0.0861, 0.7939, 0.6124], ["O", 0.1155, 0.8634, 0.7174], ["Hf", 0.1116, 0.9622, 0.6468], ["O", 0.9479, 0.366, 0.4589], ["O", 0.8696, 0.2002, 0.5719], ["Ge", 0.744, 0.3626, 0.3655], ["O", 0.4106, 0.6952, 0.3463], ["O", 0.8925, 0.2016, 0.8203], ["O", 0.6629, 0.8147, 0.5568], ["O", 0.359, 0.4561, 0.4506], ["O", 0.8835, 0.0716, 0.3895], ["Hf", 0.4362, 0.2051, 0.6131], ["O", 0.083, 0.4756, 0.5501], ["O", 0.3188, 0.066, 0.6715], ["O", 0.6721, 0.2496, 0.4145], ["O", 0.0707, 0.7808, 0.282], ["O", 0.1004, 0.5204, 0.7391], ["O", 0.4926, 0.1032, 0.2289], ["Hf", 0.9179, 0.7256, 0.7253], ["Hf", 0.2645, 0.1281, 0.458], ["O", 0.042, 0.0805, 0.6852], ["O", 0.9252, 0.5692, 0.683], ["Hf", 0.44, 0.8601, 0.832], ["O", 0.1192, 0.2781, 0.609], ["O", 0.2777, 0.6449, 0.4433], ["Hf", 0.9242, 0.1557, 0.6417], ["Ge", 0.4761, 0.3384, 0.3677], ["Hf", 0.6686, 0.5001, 0.7968], ["O", 0.1473, 0.5911, 0.6402], ["O", 0.849, 0.7268, 0.5265], ["Ge", 0.9727, 0.9841, 0.3945], ["Hf", 0.172, 0.8773, 0.3556], ["Hf", 0.5217, 0.5432, 0.6683], ["O", 0.6184, 0.2704, 0.6498], ["O", 0.1959, 0.4034, 0.8166], ["O", 0.7396, 0.9978, 0.6252], ["O", 0.4702, 0.8798, 0.5163], ["O", 0.6593, 0.6081, 0.6129], ["Ge", 0.412, 0.4496, 0.5094], ["O", 0.7026, 0.2661, 0.3112], ["Hf", 0.5232, 0.1184, 0.2975], ["Hf", 0.3349, 0.9501, 0.7222], ["O", 0.8413, 0.0928, 0.7235], ["Ge", 0.6229, 0.2536, 0.7118], ["O", 0.4213, 0.1916, 0.3319], ["Hf", 0.4828, 0.2185, 0.831], ["Hf", 0.895, 0.3655, 0.5309], ["O", 0.1462, 0.7055, 0.3683], ["O", 0.3426, 0.8196, 0.6777], ["O", 0.591, 0.5545, 0.5056], ["O", 0.6639, 0.3699, 0.8455], ["Hf", 0.5982, 0.2585, 0.4801], ["O", 0.1323, 0.4123, 0.391], ["O", 0.5679, 0.0855, 0.8282], ["O", 0.4465, 0.3841, 0.8222], ["Ge", 0.9474, 0.4335, 0.7097], ["O", 0.4482, 0.2775, 0.43], ["O", 0.3468, 0.5549, 0.6595], ["Hf", 0.7202, 0.1148, 0.7822], ["Ge", 0.0196, 0.6244, 0.6229], ["O", 0.2028, 0.8309, 0.5221], ["O", 0.8646, 0.6117, 0.7838], ["O", 0.9129, 0.4728, 0.3676], ["O", 0.3905, 0.42, 0.3513], ["O", 0.5539, 0.3304, 0.5547], ["Ge", 0.0617, 0.244, 0.8279], ["Hf", 0.7144, 0.5257, 0.5538], ["O", 0.0016, 0.6427, 0.4613], ["O", 0.8858, 0.517, 0.5833], ["O", 0.8981, 0.8085, 0.6612], ["O", 0.4535, 0.0395, 0.5853], ["O", 0.9461, 0.3317, 0.6625], ["O", 0.6668, 0.5912, 0.7242], ["O", 0.5545, 0.7411, 0.4502], ["O", 0.1816, 0.9359, 0.4253], ["Hf", 0.1081, 0.1475, 0.5533], ["Hf", 0.7562, 0.8251, 0.6219], ["Hf", 0.6453, 0.7611, 0.7552], ["O", 0.6198, 0.6448, 0.8144], ["Ge", 0.9563, 0.0409, 0.7418], ["Ge", 0.4317, 0.7859, 0.4603], ["O", 0.3587, 0.9291, 0.3245], ["O", 0.3299, 0.0652, 0.7841], ["O", 0.557, 0.0828, 0.7291], ["O", 0.5986, 0.9844, 0.3247], ["Hf", 0.697, 0.0218, 0.5501], ["O", 0.7661, 0.4309, 0.5005], ["O", 0.6503, 0.4483, 0.3621], ["O", 0.6307, 0.9116, 0.7898], ["O", 0.0989, 0.2079, 0.8869], ["O", 0.2304, 0.101, 0.5944], ["O", 0.3324, 0.8885, 0.8801], ["O", 0.9592, 0.0024, 0.5964], ["O", 0.6268, 0.7667, 0.6796], ["O", 0.4328, 0.3583, 0.648], ["O", 0.4575, 0.91, 0.4157], ["O", 0.4051, 0.0842, 0.4899], ["O", 0.0167, 0.9163, 0.3456], ["Hf", 0.0087, 0.2404, 0.4308], ["O", 0.3102, 0.2702, 0.5167], ["O", 0.1267, 0.1399, 0.4121], ["Hf", 0.0612, 0.5516, 0.4172], ["O", 0.0584, 0.2252, 0.4965], ["O", 0.3307, 0.7986, 0.7713], ["H", 0.9899, 0.788, 0.2814], ["H", 0.684, 0.0151, 0.3417], ["H", 0.0426, 0.686, 0.2821], ["H", 0.4831, 0.106, 0.1936], ["H", 0.3214, 0.9642, 0.8892], ["H", 0.0223, 0.1335, 0.9029], ["H", 0.2429, 0.0561, 0.791], ["H", 0.2892, 0.1705, 0.8956]]}, "definitions": "The barrier for holes is the channel's valence edge less the insulator's, and that for electrons is the insulator's conduction edge less the channel's. By our own rule, the glass's valence edge passes over one filled level for every 20 anions, which in oxides usually puts it 0.2 to 0.7 eV under the highest, and with nitrogen can put it further. Its conduction edge passes over up to as many empty levels that are spread over fewer than ten atoms.", "run_times": ["r²SCAN and HSE06 on the channel in our DFT code, 2 runs (3 to 12 atoms): 10 to 58 s each on 16 vCPUs (AMD EPYC).", "melt, quench and vibrations of the glass with PET-MAD, 6 runs (102 atoms): 838 to 933 s each on 4 vCPUs (Intel Xeon).", "r²SCAN relaxation of the glass in our DFT code, 6 runs (102 atoms): 213 to 309 s each on 16 vCPUs (AMD EPYC).", "levels of the glass in our DFT code, once with HSE06 and twice with dielectric-dependent PBE0, 6 runs (102 atoms): 456 to 827 s each on 16 vCPUs (AMD EPYC, Intel Xeon).", "melt and quench of the film with PET-MAD, 16 runs (132 atoms): 987 to 2,175 s each on 4 vCPUs (AMD EPYC, Intel Xeon).", "relaxation of the sheet on the film with PET-MAD and D3, 16 runs (168 atoms): 378 to 940 s each on 4 vCPUs (AMD EPYC, Intel Xeon).", "r²SCAN+rVV10 relaxation of the stack in our DFT code, 16 runs (168 atoms): 111 to 201 s each on 16 vCPUs (AMD EPYC)."]}